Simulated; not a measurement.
{"formula": "MgIn2S4", "space_group": "Imma", "property": "the gap and the moments in a hybrid functional", "method": {"name": "a hybrid functional, starting from the crystal as relaxed in r²SCAN", "program": "dft", "settings": {"hybrid": "B3LYP"}, "run_in": "B3LYP", "as_run": ["The DFT code calculated the crystal as relaxed in r²SCAN, with no atom moved, in B3LYP, which has 20% exact exchange at every range, with parameters fitted to molecules."], "in_general": "Bands and any moments are made self-consistent in the hybrid from the ground state's magnetic order, with atoms held and without spin–orbit coupling. The less a crystal screens, the more exact exchange it needs. In our tests against 125 nonmagnetic solids' measured gaps, HSE06 was mostly nearer where PBE0 gave under 5 eV, which averaged 0.5 too wide. PBE0 was nearer above. Beyond 6.5 eV both fell short. The DFT code gives the levels and the moments, and our own scripts find the band edges among them.", "caveats": ["The real crystal is a cubic spinel that is mostly inverse, with Mg and In mixed on the octahedral sites. This is an ordered model of the wholly inverse one, in Imma, whose a and b axes lie at 45° to the cube's."]}, "notes": ["The DFT code calculated the crystal as relaxed in r²SCAN, with no atom moved, in B3LYP, which has 20% exact exchange at every range, with parameters fitted to molecules."], "values": {"band_gap_by_B3LYP_in_eV": 2.24}, "structure": {"cell": {"a": 7.662, "b": 7.579, "c": 10.729}, "sites": [["Mg", "4a", 0, 0, 0], ["In", "4c", 0.25, 0.25, 0.25], ["In", "4e", 0, 0.25, 0.6152], ["S", "8h", 0, 0.0121, 0.2417], ["S", "8i", 0.2283, 0.25, 0.0083]], "relaxed_in": "r²SCAN", "starting_structure": "a guess, made by putting its elements into the structure of NiFe2O4 from the Materials Project"}, "notes_on_the_results": {"notes": ["Band gap (B3LYP): 2.24 eV, direct, at Γ. The valence bands are as high at a point near k = (0, 0.48, 0), to within 0.01 eV. r²SCAN's own gap is 1.52 eV, and direct. Here k is in the reciprocal axes of the conventional cell."]}, "run_times": {"this_calculation": ["B3LYP single point with band energies (14 atoms, 3×3×3 k-mesh, bands at 8 k-points): 25 s on 16 vCPUs (AMD EPYC)."]}}